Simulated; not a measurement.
{"step": "C–H → bare C + H in a nearby bond, in a cell of charge −1", "site": "a dangling bond on C, backed by three C (a C on a Si site of the top layer)", "place": "0.9 Å into the 4H-SiC from interface 1, the Si face, (0001), of 4H-SiC under SiO₂", "stack": "SiO₂ on the polar faces of 4H-SiC (model 4)", "series": ["H that leaves one passivated site, to end in a nearby bond (at H183, a dangling bond on C, backed by three C (a C on a Si site of the top layer)) in a stack of SiO₂ on the polar faces of 4H-SiC (model 4), by the charge"], "model": "The clean cell has 280 atoms and is 11.1 × 11.1 Å in the plane. It repeats 15 Å of 4H-SiC and 11 Å of amorphous SiO₂, with no vacuum. In the plane the 4H-SiC has r²SCAN's lattice constant (a = 3.078 Å). The film is one small, fully bonded network of about 2.3 g/cm³, which stands in for the glass. Interface 1 has 11 Si–O bonds to the film, with one C adatom on a hollow between three Si (the H3 site) and one C atom on a Si site of the top plane. Interface 2 has six C–Si and three C–O bonds to the film. The cell is one of 48 networks that were annealed by switching bonds under a model of springs, with eight H atoms on chosen sorts of site. The learned potential PET-MAD relaxed the lowest, and r²SCAN chose among eight for a low energy, a clean gap, a small field in the channel and a usual density. The cell was aged until 47 anneals and pushes with PET-MAD proposed nothing that r²SCAN put 0.01 eV lower. r²SCAN then relaxed its atoms and its period. A real interface has many local structures, and this is only one.", "method": "Plane-wave PAW DFT in our DFT code, with waves that fade out about a cutoff of 510 eV and end at 561, the one k-point (¼, ¼, ¼) and 0.01 eV of Gaussian smearing. A model of springs sketched routes for this step, with its possible partners and the sides from which they meet. A learned potential followed those, and proposed 4 routes. The meta-GGA r²SCAN took a single point at each one's top, and relaxed the ends of each, with all atoms free in a fixed lattice. It ran a climbing-image nudged elastic band of five inner images on 2 of them, and the one with about the lowest top is given, with a preference for the named bonds and for low ends. The screened hybrid HSE06 then relaxed that route's ends and band again. The values in the double range-separated hybrid HISS are single points on HSE06's structures. A charge's periodic images are removed by this study's own solution of Komsa and Pasquarello's model for layered dielectrics. A band edge is the bulk's in the same functional, lined up by the potential in its layer. Every functional's start, top and end were solved with a search for lower electronic states. This is one step at one site of one model, and another mechanism can be lower. The energies have no vibrations, tunnelling or temperature.", "known_errors": "Against 10 measured activation energies of H₂'s reaction with dangling bonds and of the H's loss, with zero-point terms, HSE06 was 0.35 eV off on average (16% of their size). That missed our marks, but beat predicting no change between like cases. The others' mean misses were: HISS 0.36 eV (17%), r²SCAN 0.39 eV (18%). At the Si and Ge of a channel, its barriers counted from H₂ in the gas were on average 0.33 eV too low (21%), and its energies to free an H atom 0.48 eV too high (18%). Some of the measured barriers count from H₂ dissolved in the oxide, which could move that first error by 0.1 eV (6%) either way. Those are all in Si, SiGe, SiC or SiO₂, and no other material's, passivant's or step's energy was checked. This stack's HSE06 barrier for holes from 4H-SiC into amorphous SiO₂, at its (0001) face, is 0.30 eV (11%) under the median of 4 laboratories' measurements, which span 1.1 eV. This stack's HSE06 barrier for electrons from the valence edge of 4H-SiC into amorphous SiO₂, at its (0001) face, is 1.05 eV (18%) under one laboratory's measurement. In 162 cases drawn at random, a wider search from another seed found a top over 0.1 eV lower in r²SCAN for 11, by up to 1.05 eV (65% of its barrier). In 124 cases, VASP's r²SCAN barrier on the same structures differed by 0.01 eV on average (0.9%).", "notes": ["In HSE06 and r²SCAN H281 ends on C153 alone, and not midway in a bond.", "In r²SCAN another route's end, with the products placed otherwise, lies 0.77 eV under this one's, so the barrier from there is that much higher.", "In HSE06, HISS and r²SCAN the start has an electron in the stack's own bands, or on atoms further from the site. Its energy then may depend on this thin cell, so no barrier or reaction energy uses it."], "conventions": "The reaction energy is the end's less the start's. Each is this route's own local minimum, with the reactants or the products side by side, and their lowest form can lie well under it. Atoms keep their numbers in the clean stack, but for added ones and the site's own H, which follow those, and z runs across the layers. Each near atom is given in one periodic image, so a bond may cross the cell's edge. An IAO charge is an atom's charge in our DFT code's intrinsic atomic orbitals. This thin cell's gap is wider than the bulk's, so it can hold a carrier on atoms that it would leave in a thick layer.", "bonds_in_HSE06": {"broken": ["C153–Si170", "C169–H281"], "formed": ["C153–H281", "Si170–Si171"]}, "reverse_barrier_eV": {"HSE06": 1.29, "HISS": 1.48, "r²SCAN": 1.21}, "eV over the neutral passivated site alone and an electron at the conduction edge of 4H-SiC": {"top": {"HSE06": 5.01, "HISS": 5.17, "r²SCAN": 4.89}, "end": {"HSE06": 3.71, "HISS": 3.69, "r²SCAN": 3.68}}, "paths": {"HSE06": {"distance_along_it_angstrom": [0.0, 0.65, 1.45, 2.1, 2.56, 2.95, 3.43], "uncorrected_energy_eV": [0.0, 0.71, 4.04, 4.62, 4.03, 3.42, 3.3], "lengths_angstrom": {"C153–Si170": [1.91, 1.92, 2.02, 2.45, 2.85, 3.08, 3.1], "C153–H281": [2.19, 1.87, 1.22, 1.11, 1.09, 1.07, 1.08], "C169–H281": [1.09, 1.09, 1.5, 1.97, 2.01, 2.05, 2.08], "Si170–Si171": [3.14, 3.09, 3.02, 2.82, 2.41, 2.27, 2.29], "Si170–H281": [3.15, 2.65, 2.02, 1.74, 1.98, 2.1, 2.09]}}, "r²SCAN": {"distance_along_it_angstrom": [0.0, 0.54, 1.01, 1.55, 2.1, 2.72, 3.4], "uncorrected_energy_eV": [0.0, 0.44, 1.89, 4.13, 4.51, 3.77, 3.27], "lengths_angstrom": {"C153–Si170": [1.91, 1.91, 1.93, 2.05, 2.41, 2.92, 3.1], "C153–H281": [2.21, 1.97, 1.6, 1.18, 1.11, 1.08, 1.08], "C169–H281": [1.09, 1.09, 1.14, 1.57, 1.96, 2.03, 2.09], "Si170–Si171": [3.13, 3.1, 3.06, 3.01, 2.85, 2.37, 2.3], "Si170–H281": [3.16, 2.77, 2.39, 1.98, 1.74, 1.99, 2.08]}}}, "hydrogen's_vibrations_in_r²SCAN": {"moving_atoms_with_all_others_held": ["H281"], "harmonic_modes_per_cm": {"start": [1198, 1205, 2918], "top": [544, 1119, 2800], "end": [839, 1075, 3112]}, "note": "The top's unstable mode needs atoms that are held here, so it isn't among these, and the top's zero-point term keeps a mode too many.", "zero_point_energy_to_add_eV": {"barrier": {"H": -0.053, "D": -0.038}, "reverse_barrier": {"H": -0.035, "D": -0.025}, "reaction_energy": {"H": -0.018, "D": -0.013}}}, "rates": {"about": "Estimates as (kT/h) exp(−barrier/kT), with any zero-point term above, and with no entropy or tunnelling. They are for atoms that already lie as at that end, so the supply of a reactant isn't in them. A barrier under 0.15 eV has none, nor has a path with no top between its ends, or an end that is held or that lies over a dip. The isotope ratio is from the harmonic partition functions of the modes above. An error of 0.1 eV is a factor of 18 at 125 °C, and of 6 at 400 °C.", "reverse at 125 °C": {"log10_per_second": {"HSE06": -3.0, "HISS": -5.4, "r²SCAN": -2.0}, "spread_in_decades": 3.4, "rate_over_that_with_D_for_every_moving_H": 1.3}, "reverse at 400 °C": {"log10_per_second": {"HSE06": 3.8, "HISS": 2.3, "r²SCAN": 4.3}, "spread_in_decades": 2.0, "rate_over_that_with_D_for_every_moving_H": 1.1}}, "electrons_in_HSE06": {"gap of 4H-SiC, eV": 3.13, "start": {"iao_charges": {"H281": 0.18, "C169": -0.1, "C153": -0.8, "Si170": 1.28}, "hirshfeld_spins": {"Si171": 0.4, "C159": 0.09, "C181": 0.07}}, "top": {"iao_charges": {"H281": 0.2, "C169": -0.32, "C153": -0.66, "Si170": 1.33}, "hirshfeld_spins": {"Si171": 0.37, "C159": 0.1, "C181": 0.07}, "localised orbitals over the valence edge of 4H-SiC": [{"eV": 2.9, "spin": "down", "filling": 1.0, "largest_shares": {"C169": 0.45}}, {"eV": 2.92, "spin": "up", "filling": 1.0, "largest_shares": {"C169": 0.36, "Si171": 0.07}}]}, "end": {"iao_charges": {"H281": 0.16, "C169": 0.01, "C153": -0.67, "Si170": 0.82}, "hirshfeld_spins": {"C169": 0.55}, "localised orbitals over the valence edge of 4H-SiC": [{"eV": 2.03, "spin": "down", "filling": 1.0, "largest_shares": {"Si170": 0.27, "Si171": 0.11, "C159": 0.09, "C181": 0.09}}, {"eV": 2.04, "spin": "up", "filling": 1.0, "largest_shares": {"Si170": 0.27, "Si171": 0.11, "C159": 0.09, "C181": 0.09}}]}}, "ends_in_HSE06": {"start": [{"atom": "H281", "bonds_angstrom": {"C169": 1.092}}, {"atom": "C169", "bonds_angstrom": {"H281": 1.092, "C152": 1.636, "C153": 1.638, "C155": 1.644}, "bond_angles_degrees": [105.0, 105.1, 105.6, 113.2, 113.4, 113.4]}, {"atom": "C153", "bonds_angstrom": {"C169": 1.638, "Si138": 1.902, "Si170": 1.911, "Si167": 1.931}, "bond_angles_degrees": [102.9, 103.7, 106.5, 111.5, 115.1, 116.1]}, {"atom": "Si170", "bonds_angstrom": {"O241": 1.64, "C156": 1.856, "C158": 1.872, "C153": 1.911}, "bond_angles_degrees": [103.2, 106.2, 109.1, 109.7, 113.6, 115.3]}], "end": [{"atom": "H281", "bonds_angstrom": {"C153": 1.076}}, {"atom": "C169", "bonds_angstrom": {"C153": 1.526, "C152": 1.534, "C155": 1.584}, "bond_angles_degrees": [115.4, 116.3, 121.2]}, {"atom": "C153", "bonds_angstrom": {"H281": 1.076, "C169": 1.526, "Si138": 1.919, "Si167": 1.931}, "bond_angles_degrees": [100.0, 105.0, 107.2, 108.5, 110.1, 123.5]}, {"atom": "Si170", "bonds_angstrom": {"O241": 1.665, "C156": 1.841, "C158": 1.932, "Si171": 2.292}, "bond_angles_degrees": [54.6, 106.3, 114.1, 114.4, 120.3, 129.9]}]}, "near_atoms_in_HSE06_angstrom": {"start": {"H281": [0.83, -1.54, 0.62], "C153": [-0.29, -0.46, -0.93], "Si170": [0.0, 1.34, -0.37], "O241": [-0.1, 1.24, 1.26], "C169": [0.85, -1.55, -0.47], "Si167": [-2.07, -0.83, -0.29], "C155": [2.38, -1.11, -0.89], "O225": [-2.08, -1.08, 1.36], "C158": [1.67, 1.91, -0.98], "Si138": [-0.41, -0.33, -2.82], "Si173": [2.89, 0.66, -0.37], "O233": [2.73, 0.78, 1.26], "C156": [-1.24, 2.57, -1.0], "Si205": [-0.04, 1.38, 2.86], "C152": [0.48, -3.09, -0.9], "C151": [-2.58, -2.51, -0.97], "Si143": [1.69, 1.91, -2.85], "C124": [0.86, -1.54, -3.48], "Si140": [2.54, -1.06, -2.8], "Si166": [-1.25, -3.71, -0.37], "Si141": [-1.26, 2.64, -2.84], "Si176": [2.15, 3.61, -0.35], "Si137": [0.44, -3.24, -2.81], "Si172": [3.8, -2.26, -0.25], "Si171": [-1.02, 4.3, -0.12], "Si177": [1.7, -4.47, -0.31], "C159": [0.87, 4.88, -0.87]}, "top, those over 0.1 Å from the start": {"H281": [0.0, 0.0, 0.0], "C153": [-0.26, -0.65, -0.86], "Si170": [0.04, 1.71, -0.29], "O241": [-0.12, 1.41, 1.29], "C169": [0.87, -1.68, -0.56]}, "end, those over 0.1 Å from the start": {"H281": [0.13, 0.3, -0.65], "C153": [-0.26, -0.66, -0.96], "Si170": [0.03, 2.24, 0.11], "O241": [-0.19, 1.1, 1.3], "C169": [0.85, -1.65, -0.67], "C156": [-1.31, 2.61, -1.09]}}, "other_routes_in_r²SCAN": ["Its top lies 0.07 eV under the given one's.", "Its end relaxed to the start's bonds, or most of the way."], "run_times": ["r²SCAN relaxation in our DFT code (280 atoms): 35 s on 16 vCPUs (AMD EPYC).", "r²SCAN single point with a search for lower states in our DFT code, 4 runs (280 atoms): 129 to 472 s each on 16 vCPUs (AMD EPYC, Intel Xeon).", "sketches of the reaction's routes from a model of springs: 3 s on 2 vCPUs (AMD EPYC).", "searches for saddles and their ends with a learned potential, and not DFT (280 atoms): 50 s on one shared H100.", "r²SCAN single point in our DFT code, 4 runs (280 atoms): 63 to 328 s each on 16 vCPUs (AMD EPYC, Intel Xeon).", "r²SCAN relaxation of a reaction's end in our DFT code, 8 runs (280 atoms): 144 to 909 s each on 16 vCPUs (AMD EPYC, Intel Xeon).", "r²SCAN elastic band in our DFT code, 2 runs (280 atoms): 2,369 to 3,495 s each on 16 vCPUs (AMD EPYC, Intel Xeon).", "HSE06 relaxation in our DFT code (280 atoms): 266 s on 16 vCPUs (AMD EPYC).", "HSE06 single point with a search for lower states in our DFT code (280 atoms): 32 s on one H200.", "HSE06 relaxation of a reaction's end in our DFT code, 2 runs (280 atoms): 427 to 858 s each on 16 vCPUs (AMD EPYC, Intel Xeon).", "HSE06 elastic band in our DFT code (280 atoms): 6,479 s on 32 vCPUs (AMD EPYC).", "HSE06 single point with a search for lower states in our DFT code, 3 runs (280 atoms): 34 to 47 s each on one H100.", "HISS single point with a search for lower states in our DFT code, 3 runs (280 atoms): 45 to 59 s each on one H100.", "HISS single point with a search for lower states in our DFT code (280 atoms): 51 s on one H200.", "r²SCAN displacements of hydrogen in our DFT code, 3 runs (280 atoms): 358 to 460 s each on 16 vCPUs (AMD EPYC, AMD EPYC 9755, Intel Xeon)."]}